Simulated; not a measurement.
{"formula": "K2Ag2ThS4", "space_group": "C2/m", "property": "refractive index and optical absorption", "method": {"name": "r²SCAN+rVV10 by independent particles, moved to HSE06's gap, without excitons, local fields, phonons or spin–orbit coupling", "program": "dft", "known_error": "In our tests on 54 crystals with direct gaps over 1.2 eV, it missed the refractive index measured below the gap by 3% on average, while Abbe numbers were about a quarter too high, and absorption near the edge was often only half the measured."}, "notes": ["The onsets share the error of HSE06's gap. In our tests on 80 compounds of Cu or Ag, HSE06 missed the measured gap by 0.35 eV on average, and was usually too narrow.", "The remaining notes are on the crystal's structure and ground state.", "r²SCAN+rVV10 puts Cu's and Ag's filled d levels too high, so such a compound's gap is typically 0.6 to 1.1 eV too narrow, and can close."], "values": {"refractive_index_at_long_wavelengths": 2.31, "electronic_permittivity": 5.33, "refractive_index_at_589_nm": 2.45, "refractive_index_at_589_nm_by_polarisation": {"perpendicular to the ab plane": 2.34, "along b": 2.48, "along a": 2.52}, "birefringence_at_long_wavelengths": 0.13, "birefringence_at_589_nm": 0.174, "abbe_number": null, "onset_of_direct_absorption_at_1_per_μm_eV": 2.84, "onset_above_band_gap_eV": 0.5, "onset_of_direct_absorption_at_10_per_μm_eV": 3.52, "direct_absorption_at_589_nm_per_μm": 0, "efficiency_of_an_ideal_solar_cell_0.5_μm_thick_by_direct_absorption_percent": 6.5}, "structure": {"cell": {"a": 14.988, "b": 4.145, "c": 7.647, "beta": 110.86}, "sites": [["K", "4i", 0.1367, 0, 0.5679], ["Ag", "4i", 0.318, 0, 0.0137], ["Th", "2a", 0, 0, 0], ["S", "4i", 0.1972, 0, 0.201], ["S", "4i", 0.489, 0, 0.2426]], "relaxed_in": "r²SCAN+rVV10", "starting_structure": "a calculated one, made by putting other elements into a structure from the Materials Project or the Crystallography Open Database and relaxing it with the learned potential PET-OMat"}, "ground_state": {"method": "r²SCAN+rVV10", "program": "dft", "energy_above_hull_meV_per_atom": 0, "magnetic_order": "none"}, "notes_on_the_results": {"notes": ["Every transition is moved up by 0.50 eV, which makes the least direct gap 2.34 eV, as in HSE06. That is also its band gap.", "The transition across r²SCAN+rVV10's least direct gap, at Γ, is weak: its Kane energy 2|p|²/m is 0.08 eV, as a mean over polarisations. The first transition at that point whose mean Kane energy is 1 eV or more lies 0.94 eV higher.", "Direct absorption that is under 1 per μm, but can still matter in a thick piece, begins at the least direct gap of 2.34 eV.", "Some polarisation reaches 1 per μm at 2.70 eV, and at 3.24 eV all of them do, a spread of 0.55 eV. The first polarisation lies along b and the last at 36° from c, 90° apart.", "Up to 9 eV, the mean ε₂, smoothed by 0.1 eV, has peaks of 7.6 at 4.6 eV and 6.3 at 7.4 eV.", "The mean index rises by 0.1322 from 656 to 486 nm, for an Abbe number of 11.0, which doesn't count, since the crystal absorbs at or near those wavelengths.", "Sunlight (AM1.5G) offers 8.4 mA/cm² above the band gap of 2.34 eV, of which a film 500 nm thick on a mirror, with no reflection at its front, absorbs 3.5. With only the radiative loss of a perfect absorber with that gap, a film's efficiency would be 6.5%."]}, "run_times": {"this_property": ["HSE06 single point with band energies (9 atoms, 48 k-points, bands at 2 k-points): 18 s on 16 vCPUs (Intel Xeon 6975P-C).", "r²SCAN+rVV10 single point with independent-particle optics (9 atoms, 80 k-points, 99 bands, k·p interpolation between the k-points): 55 s on 4 vCPUs (Intel Xeon).", "r²SCAN+rVV10 single point with independent-particle optics (9 atoms, 80 k-points, 1 k-point for the optics, 29 empty bands): 24 s on 4 vCPUs (Intel Xeon).", "Together these used 10 vCPU-minutes."]}}